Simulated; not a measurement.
{"series": "A free film of a compound in the phase rutile (P4₂/mnm) with (110) faces, 4 layers of cations thick, in a 2×1 cell, at its crystal's own lattice, with 1 × (NH3 taken up) on each face of the cell", "what_changes": "the compound", "about": "These values are gathered from the members' own records, and the series may have further members that aren't given here. A pair of members is compared in the methods that have both. The methods disagree on it if two put it in opposite orders, each by more than any stated margin, and it's otherwise too close to tell if one is within that margin. Signs are counted likewise. A percentage is null where the mean size is within the margin. Agreement between methods doesn't show that they're right.", "quantities": [{"quantity": "the mean surface energy of its two faces, against free NH3 at 0 K, in J/m²", "methods_and_checks": ["Single points, in VASP unless another code is named, on r²SCAN+rVV10 structures that the learned potential PET-MAD searched, at 0 K with static nuclei. One-shot HSE06 is HSE06's energy and levels on r²SCAN+rVV10's orbitals, without self-consistency. r²SCAN+rVV10's adsorption energies of water, with no vibrations, against 10 heats measured on oxides' powders: 39% off on average (our mark is 25%), and 10 are too large in size; the changes between them are 59% off (mark 50%), and 26 of 33 go the right way. This missed our marks. r²SCAN+rVV10's adsorption energies of water and ammonia, with no vibrations, against 6 from thermal desorption off single faces of TiO2 and MgO: 24% off on average (our mark is 25%), and 5 are too large in size; the changes between them are 40% off (mark 50%), and 6 of 6 go the right way. This met our marks. r²SCAN+rVV10's surface energies with water, against 7 measured on powders: 62% off on average (our mark is 25%), and 0 are too large in size; the changes between them are 92% off (mark 50%), and 13 of 17 go the right way. This missed our marks. A search with twice the effort, from another seed, found a lower form, by over 0.02 J/m², in 3 of 34 films with an ending or moved ions that keep their phase. The largest gain was 0.09 J/m², or 8% of their mean surface energy. The records give the forms so found, but a film with no such start may have missed as much."], "members": [{"member": "TiO2", "r²SCAN+rVV10": 0.323, "r²SCAN": 0.161, "PBEsol": 0.097, "LDA": 0.198, "one-shot HSE06": 0.092, "HSE06": 0.101}, {"member": "SnO2", "r²SCAN+rVV10": 0.826, "r²SCAN": 0.679, "PBEsol": 0.524, "LDA": 0.596, "one-shot HSE06": 0.639}, {"member": "GeO2", "r²SCAN+rVV10": 0.636, "r²SCAN": 0.458, "PBEsol": 0.32, "LDA": 0.408, "one-shot HSE06": 0.397}], "agreement": {"margin": 0.02, "all methods": {"on_each_member's_sign": {"agree": 3, "disagree": 0}, "on_each_pair's_order": {"agree": 3, "disagree": 0}}, "r²SCAN against r²SCAN+rVV10": {"on_each_member's_sign": {"agree": 3, "disagree": 0}, "on_each_pair's_order": {"agree": 3, "disagree": 0}, "mean_difference": -0.162, "mean_absolute_difference_as_percent_of_the_mean_size": 27.3, "mean_absolute_difference_in_changes_between_members_as_percent_of_their_mean_size": 6.2}, "PBEsol against r²SCAN+rVV10": {"on_each_member's_sign": {"agree": 3, "disagree": 0}, "on_each_pair's_order": {"agree": 3, "disagree": 0}, "mean_difference": -0.281, "mean_absolute_difference_as_percent_of_the_mean_size": 47.3, "mean_absolute_difference_in_changes_between_members_as_percent_of_their_mean_size": 17.9}, "LDA against r²SCAN+rVV10": {"on_each_member's_sign": {"agree": 3, "disagree": 0}, "on_each_pair's_order": {"agree": 3, "disagree": 0}, "mean_difference": -0.194, "mean_absolute_difference_as_percent_of_the_mean_size": 32.7, "mean_absolute_difference_in_changes_between_members_as_percent_of_their_mean_size": 20.9}, "one-shot HSE06 against r²SCAN+rVV10": {"on_each_member's_sign": {"agree": 3, "disagree": 0}, "on_each_pair's_order": {"agree": 3, "disagree": 0}, "mean_difference": -0.219, "mean_absolute_difference_as_percent_of_the_mean_size": 36.8, "mean_absolute_difference_in_changes_between_members_as_percent_of_their_mean_size": 10.3}}}, {"quantity": "the film's energy over the compound's usual crystal, against free NH3 at 0 K, in meV per cation", "methods_and_checks": ["Single points, in VASP unless another code is named, on r²SCAN+rVV10 structures that the learned potential PET-MAD searched, at 0 K with static nuclei. One-shot HSE06 is HSE06's energy and levels on r²SCAN+rVV10's orbitals, without self-consistency. r²SCAN+rVV10's adsorption energies of water, with no vibrations, against 10 heats measured on oxides' powders: 39% off on average (our mark is 25%), and 10 are too large in size; the changes between them are 59% off (mark 50%), and 26 of 33 go the right way. This missed our marks. r²SCAN+rVV10's adsorption energies of water and ammonia, with no vibrations, against 6 from thermal desorption off single faces of TiO2 and MgO: 24% off on average (our mark is 25%), and 5 are too large in size; the changes between them are 40% off (mark 50%), and 6 of 6 go the right way. This met our marks. r²SCAN+rVV10's surface energies with water, against 7 measured on powders: 62% off on average (our mark is 25%), and 0 are too large in size; the changes between them are 92% off (mark 50%), and 13 of 17 go the right way. This missed our marks. A search with twice the effort, from another seed, found a lower form, by over 0.02 J/m², in 3 of 34 films with an ending or moved ions that keep their phase. The largest gain was 0.09 J/m², or 8% of their mean surface energy. The records give the forms so found, but a film with no such start may have missed as much."], "members": [{"member": "TiO2", "r²SCAN+rVV10": 96.5, "r²SCAN": 48.1, "PBEsol": 29.0, "LDA": 59.1, "one-shot HSE06": 27.5, "HSE06": 30.2}, {"member": "SnO2", "r²SCAN+rVV10": 277.0, "r²SCAN": 227.5, "PBEsol": 175.7, "LDA": 199.7, "one-shot HSE06": 214.3}, {"member": "GeO2", "r²SCAN+rVV10": 177.6, "r²SCAN": 128.0, "PBEsol": 89.3, "LDA": 114.0, "one-shot HSE06": 110.9}], "agreement": {"margin": 3.0, "all methods": {"on_each_member's_sign": {"agree": 3, "disagree": 0}, "on_each_pair's_order": {"agree": 3, "disagree": 0}}, "r²SCAN against r²SCAN+rVV10": {"on_each_member's_sign": {"agree": 3, "disagree": 0}, "on_each_pair's_order": {"agree": 3, "disagree": 0}, "mean_difference": -49.2, "mean_absolute_difference_as_percent_of_the_mean_size": 26.8, "mean_absolute_difference_in_changes_between_members_as_percent_of_their_mean_size": 0.7}, "PBEsol against r²SCAN+rVV10": {"on_each_member's_sign": {"agree": 3, "disagree": 0}, "on_each_pair's_order": {"agree": 3, "disagree": 0}, "mean_difference": -85.7, "mean_absolute_difference_as_percent_of_the_mean_size": 46.7, "mean_absolute_difference_in_changes_between_members_as_percent_of_their_mean_size": 18.7}, "LDA against r²SCAN+rVV10": {"on_each_member's_sign": {"agree": 3, "disagree": 0}, "on_each_pair's_order": {"agree": 3, "disagree": 0}, "mean_difference": -59.4, "mean_absolute_difference_as_percent_of_the_mean_size": 32.4, "mean_absolute_difference_in_changes_between_members_as_percent_of_their_mean_size": 22.1}, "one-shot HSE06 against r²SCAN+rVV10": {"on_each_member's_sign": {"agree": 3, "disagree": 0}, "on_each_pair's_order": {"agree": 3, "disagree": 0}, "mean_difference": -66.1, "mean_absolute_difference_as_percent_of_the_mean_size": 36.0, "mean_absolute_difference_in_changes_between_members_as_percent_of_their_mean_size": 3.5}}}, {"quantity": "the film's gap, in eV", "methods_and_checks": ["Single points, in VASP unless another code is named, on r²SCAN+rVV10 structures that the learned potential PET-MAD searched, at 0 K with static nuclei. One-shot HSE06 is HSE06's energy and levels on r²SCAN+rVV10's orbitals, without self-consistency. The crystals' ionisation energies in HSE06, one-shot or self-consistent, against 9 from photoemission on oxides and GaN: 7% off on average (our mark is 10%), and 3 are too large in size; the changes between them are 71% off (mark 50%), and 24 of 27 go the right way. This missed our marks. A search with twice the effort, from another seed, found a lower form, by over 0.02 J/m², in 3 of 34 films with an ending or moved ions that keep their phase. The largest gain was 0.09 J/m², or 8% of their mean surface energy. The records give the forms so found, but a film with no such start may have missed as much. With hydrogen on the faces, the levels depend on which of several nearly tied arrangements is lowest. In 33 of our first 94 watered films with several forms, those within 0.1 eV of each other differed by over 0.5 eV in the vacuum's step, and by up to 1.9 eV, or 30% of an ionisation energy. One-shot gaps are wider than self-consistent ones by 10% in TiO2, 32% in CeO2, and within 5% of them in our other compounds that had both."], "members": [{"member": "TiO2", "r²SCAN+rVV10": 2.46, "one-shot HSE06": 4.07, "HSE06": 3.65}, {"member": "SnO2", "r²SCAN+rVV10": 1.68, "one-shot HSE06": 2.74}, {"member": "GeO2", "r²SCAN+rVV10": 2.56, "one-shot HSE06": 3.77}], "agreement": {"margin": 0.05, "all methods": {"on_each_member's_sign": {"agree": 3, "disagree": 0}, "on_each_pair's_order": {"agree": 2, "disagree": 1}}, "one-shot HSE06 against r²SCAN+rVV10": {"on_each_member's_sign": {"agree": 3, "disagree": 0}, "on_each_pair's_order": {"agree": 2, "disagree": 1}, "mean_difference": 1.29, "mean_absolute_difference_as_percent_of_the_mean_size": 57.9, "mean_absolute_difference_in_changes_between_members_as_percent_of_their_mean_size": 62.5}}}, {"quantity": "the crystal's ionisation energy through the film's faces, as their mean, in eV", "methods_and_checks": ["Single points, in VASP unless another code is named, on r²SCAN+rVV10 structures that the learned potential PET-MAD searched, at 0 K with static nuclei. One-shot HSE06 is HSE06's energy and levels on r²SCAN+rVV10's orbitals, without self-consistency. The crystals' ionisation energies in HSE06, one-shot or self-consistent, against 9 from photoemission on oxides and GaN: 7% off on average (our mark is 10%), and 3 are too large in size; the changes between them are 71% off (mark 50%), and 24 of 27 go the right way. This missed our marks. A search with twice the effort, from another seed, found a lower form, by over 0.02 J/m², in 3 of 34 films with an ending or moved ions that keep their phase. The largest gain was 0.09 J/m², or 8% of their mean surface energy. The records give the forms so found, but a film with no such start may have missed as much. With hydrogen on the faces, the levels depend on which of several nearly tied arrangements is lowest. In 33 of our first 94 watered films with several forms, those within 0.1 eV of each other differed by over 0.5 eV in the vacuum's step, and by up to 1.9 eV, or 30% of an ionisation energy. One-shot gaps are wider than self-consistent ones by 10% in TiO2, 32% in CeO2, and within 5% of them in our other compounds that had both."], "members": [{"member": "TiO2", "r²SCAN+rVV10": 5.59, "one-shot HSE06": 6.27, "HSE06": 6.29}, {"member": "SnO2", "r²SCAN+rVV10": 6.34, "one-shot HSE06": 7.21}, {"member": "GeO2", "r²SCAN+rVV10": 5.88, "one-shot HSE06": 6.77}], "agreement": {"margin": 0.05, "all methods": {"on_each_member's_sign": {"agree": 3, "disagree": 0}, "on_each_pair's_order": {"agree": 3, "disagree": 0}}, "one-shot HSE06 against r²SCAN+rVV10": {"on_each_member's_sign": {"agree": 3, "disagree": 0}, "on_each_pair's_order": {"agree": 3, "disagree": 0}, "mean_difference": 0.813, "mean_absolute_difference_as_percent_of_the_mean_size": 13.7, "mean_absolute_difference_in_changes_between_members_as_percent_of_their_mean_size": 28.0}}}, {"quantity": "the energy of the change from the bare film, against free NH3 at 0 K, in eV for each (NH3 taken up)", "methods_and_checks": ["Single points, in VASP unless another code is named, on r²SCAN+rVV10 structures that the learned potential PET-MAD searched, at 0 K with static nuclei. One-shot HSE06 is HSE06's energy and levels on r²SCAN+rVV10's orbitals, without self-consistency. r²SCAN+rVV10's adsorption energies of water, with no vibrations, against 10 heats measured on oxides' powders: 39% off on average (our mark is 25%), and 10 are too large in size; the changes between them are 59% off (mark 50%), and 26 of 33 go the right way. This missed our marks. r²SCAN+rVV10's adsorption energies of water and ammonia, with no vibrations, against 6 from thermal desorption off single faces of TiO2 and MgO: 24% off on average (our mark is 25%), and 5 are too large in size; the changes between them are 40% off (mark 50%), and 6 of 6 go the right way. This met our marks. r²SCAN+rVV10's surface energies with water, against 7 measured on powders: 62% off on average (our mark is 25%), and 0 are too large in size; the changes between them are 92% off (mark 50%), and 13 of 17 go the right way. This missed our marks. A search with twice the effort, from another seed, found a lower form, by over 0.02 J/m², in 3 of 34 films with an ending or moved ions that keep their phase. The largest gain was 0.09 J/m², or 8% of their mean surface energy. The records give the forms so found, but a film with no such start may have missed as much."], "members": [{"member": "TiO2", "r²SCAN+rVV10": -1.219, "r²SCAN": -1.042, "PBEsol": -1.018, "LDA": -1.367, "one-shot HSE06": -0.885, "HSE06": -0.898}, {"member": "SnO2", "r²SCAN+rVV10": -1.85, "r²SCAN": -1.677, "PBEsol": -1.643, "LDA": -2.013, "one-shot HSE06": -1.546}, {"member": "GeO2", "r²SCAN+rVV10": -1.759, "r²SCAN": -1.562, "PBEsol": -1.518, "LDA": -1.941, "one-shot HSE06": -1.408}], "agreement": {"margin": 0.03, "all methods": {"on_each_member's_sign": {"agree": 3, "disagree": 0}, "on_each_pair's_order": {"agree": 3, "disagree": 0}}, "r²SCAN against r²SCAN+rVV10": {"on_each_member's_sign": {"agree": 3, "disagree": 0}, "on_each_pair's_order": {"agree": 3, "disagree": 0}, "mean_difference": 0.182, "mean_absolute_difference_as_percent_of_the_mean_size": 11.3, "mean_absolute_difference_in_changes_between_members_as_percent_of_their_mean_size": 3.8}, "PBEsol against r²SCAN+rVV10": {"on_each_member's_sign": {"agree": 3, "disagree": 0}, "on_each_pair's_order": {"agree": 3, "disagree": 0}, "mean_difference": 0.216, "mean_absolute_difference_as_percent_of_the_mean_size": 13.4, "mean_absolute_difference_in_changes_between_members_as_percent_of_their_mean_size": 6.3}, "LDA against r²SCAN+rVV10": {"on_each_member's_sign": {"agree": 3, "disagree": 0}, "on_each_pair's_order": {"agree": 3, "disagree": 0}, "mean_difference": -0.164, "mean_absolute_difference_as_percent_of_the_mean_size": 10.2, "mean_absolute_difference_in_changes_between_members_as_percent_of_their_mean_size": 5.4}, "one-shot HSE06 against r²SCAN+rVV10": {"on_each_member's_sign": {"agree": 3, "disagree": 0}, "on_each_pair's_order": {"agree": 3, "disagree": 0}, "mean_difference": 0.33, "mean_absolute_difference_as_percent_of_the_mean_size": 20.5, "mean_absolute_difference_in_changes_between_members_as_percent_of_their_mean_size": 7.4}}}, {"quantity": "the mean surface stress, in N/m", "methods_and_checks": ["Single points, in VASP unless another code is named, on r²SCAN+rVV10 structures that the learned potential PET-MAD searched, at 0 K with static nuclei. One-shot HSE06 is HSE06's energy and levels on r²SCAN+rVV10's orbitals, without self-consistency. It hasn't been checked against measurements. A search with twice the effort, from another seed, found a lower form, by over 0.02 J/m², in 3 of 34 films with an ending or moved ions that keep their phase. The largest gain was 0.09 J/m², or 8% of their mean surface energy. The records give the forms so found, but a film with no such start may have missed as much."], "members": [{"member": "TiO2", "r²SCAN+rVV10": 1.5}, {"member": "SnO2", "r²SCAN+rVV10": 1.21}, {"member": "GeO2", "r²SCAN+rVV10": 0.94}]}]}